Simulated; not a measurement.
{"formula": "LiH2PO4", "space_group": "Pna2_1", "property": "effective masses", "method": {"name": "r²SCAN without spin–orbit coupling or phonons, as the bare bands' conductivity masses, averaged over each edge's carriers at 300 K", "program": "The DFT code and BoltzTraP2 26.3.1", "known_error": "We have no test on bands as narrow as its holes', whose masses depend strongly on the functional, and whose real carriers often hop as small polarons, while in our tests the electrons' masses of 12 semiconductors were 8% off HSE06's."}, "notes": ["A carrier's mass is the harmonic mean over directions.", "The distance to the next band is the least at one k-point, among the states within 0.1 eV of the edge.", "Values are capped at 50 mₑ. A heavier mass is only rough, and the interpolation's noise can make it far too light.", "The remaining notes are on the crystal's structure and ground state.", "The gap in r²SCAN is typically 20 to 30% too narrow, by our tests."], "structure": {"cell": {"a": 6.249, "b": 7.606, "c": 6.862}, "sites": [["Li", "4a", 0.0128, 0.2299, 0], ["H", "4a", -0.0217, 0.1055, 0.5627], ["H", "4a", 0.0452, 0.6415, 0.8859], ["P", "4a", 0.2022, 0.571, 0.1732], ["O", "4a", 0.0667, 0.4087, 0.1936], ["O", "4a", 0.0695, 0.004, 0.5994], ["O", "4a", 0.1154, 0.6951, 0.0057], ["O", "4a", 0.2293, 0.6854, 0.3495]], "relaxed_in": "r²SCAN", "starting_structure": "a measured one from the Crystallography Open Database"}, "values": {"electron_mass_mₑ": 0.56, "electron_masses_by_direction_mₑ": {"along a": 0.55, "along b": 0.56, "along c": 0.58}, "electron_density_of_states_mass_mₑ": 0.56, "effective_density_of_conduction_states_at_300_K_per_cm3": 1e+19, "conduction_bottom_at": "Γ", "distance_to_the_next_conduction_band_eV": 2.23, "hole_mass_mₑ": 5.1, "hole_masses_by_direction_mₑ": {"along c": 1.8, "along b": "over 50", "along a": "over 50"}, "hole_density_of_states_mass_mₑ": 11, "effective_density_of_valence_states_at_300_K_per_cm3": 9.4e+20, "valence_top_at": "Γ", "distance_to_the_next_valence_band_eV": 0.0}, "ground_state": {"method": "r²SCAN", "program": "dft", "energy_above_hull_meV_per_atom": 0, "magnetic_order": "none"}, "notes_on_the_results": {"notes": ["Holes, whose edge lies at Γ: 1.84 mₑ along c, 50 along b and 52 along a, with a harmonic mean of 5.14. Their density-of-states mass, with all bands and valleys, is 11.2 mₑ. At the edge's own wavevector, the next band lies 0.10 eV lower. Among the states within 0.1 eV of the edge, that vertical distance falls to zero."]}, "run_times": {"this_property": ["r²SCAN single point with band energies, 5 runs (32 atoms, 36 k-points): from 12 s (bands at 39 k-points) to 33 s (bands at 320 k-points) on 16 vCPUs (AMD EPYC), summing to 2.1 min.", "BoltzTraP2, band interpolation and Boltzmann transport (32 atoms, 5 bands, 485 irreducible k-points): 5 s on 4 vCPUs (AMD EPYC).", "Together these used 34 vCPU-minutes."]}}